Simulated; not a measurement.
{"formula": "LaCuSi", "space_group": "P6_3/mmc", "property": "Bader charges", "method": {"name": "r²SCAN, with Bader's analysis of the density", "program": "our DFT code", "known_error": "In our tests on over 100 crystals, our DFT code's and VASP's mean charges of an element differed by 0.01 e in the median, and by about 0.3 e at most, in perchlorates, where our DFT code's match a calculation with all the electrons."}, "notes": ["A Bader charge is not an oxidation state: in a salt it's usually smaller, and in an alloy it also counts how the atoms share the space.", "Our own script averages the atoms' charges, and gives any maximum of the density on a bond between two like atoms of a non-metal or metalloid to those atoms.", "Electrons between the atoms, as in an electride, count as an atom's unless the density has a maximum there."], "values": {"mean_charges_e": {"La": 1.55, "Cu": -0.5, "Si": -1.05}, "mean_basin_volumes_Å3": {"La": 22.3, "Cu": 17.8, "Si": 24.4}}, "structure": {"cell": {"a": 4.215, "c": 8.389}, "sites": [["La", "2a", 0, 0, 0], ["Cu", "2c", "1/3", "2/3", 0.25], ["Si", "2d", "1/3", "2/3", 0.75]], "relaxed_in": "r²SCAN", "starting_structure": "a measured one from the Crystallography Open Database"}, "ground_state": {"method": "r²SCAN", "program": "our DFT code", "energy_above_hull_meV_per_atom": 0, "magnetic_order": "none"}, "notes_on_the_results": {"notes": ["The remaining notes are on the crystal's structure and ground state.", "An estimate puts this formula's other structure higher. It rests on a stored DFT result in VASP's r²SCAN, shifted by a fit to the scale of our DFT code's r²SCAN. Only the shift depends on a structure that a learned potential relaxed."]}, "run_times": {"this_property": ["Our DFT code, r²SCAN single point with Bader charges (6 atoms, 864 k-points): 20 s on 4 vCPUs (Intel Xeon)."]}}